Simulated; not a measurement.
{"formula": "Mg2Ge", "space_group": "Fm-3m", "property": "an insulator's optical gap, which is its quasiparticle gap less the exciton's binding", "method": {"name": "G₀W₀ with the Wannier–Mott model, starting from the crystal as relaxed in r²SCAN", "program": "dft", "as_run": ["Optical gap by G₀W₀, with the Wannier–Mott model in place of the Bethe–Salpeter equation, in the DFT code, from r²SCAN's states on its structure from r²SCAN. Spin–orbit coupling, phonons and the ions' screening are left out."], "by_quantity": ["optical gap: G₀W₀ and the Wannier–Mott model, for the lowest exciton, which may be dark or indirect; estimated for the indirect exciton, with the direct one at 1.91 eV, and with the binding by the Wannier–Mott model"], "in_general": "The lowest singlet exciton's binding energy is taken off G₀W₀'s gap from r²SCAN, which copper can make 1 eV too low. Spin–orbit coupling, phonons and the ions' screening are left out. The result missed 45 measured optical gaps above 3 eV by 0.4 eV on average, against HSE06's 0.8. It was 0.3 eV too high in d⁰ and f⁰ oxides under 5 eV, probably partly because our basis is incomplete, and averaged 0.3 too low above 5 eV. The DFT code calculates the quasiparticle levels and solves the equation. Our own scripts extrapolate both in k-points and basis, subtract the binding from the gap, and use the Wannier–Mott formula for an exciton that is too wide.", "caveats": ["No parameter was fitted to measurement, but r²SCAN is G₀W₀'s usual start here because it came nearest to measured gaps in tests, which may have included this crystal."]}, "notes": ["Optical gap by G₀W₀, with the Wannier–Mott model in place of the Bethe–Salpeter equation, in the DFT code, from r²SCAN's states on its structure from r²SCAN. Spin–orbit coupling, phonons and the ions' screening are left out."], "structure": {"cell": {"a": 6.367}, "sites": [["Mg", "8c", 0.25, 0.25, 0.25], ["Ge", "4a", 0, 0, 0]], "relaxed_in": "r²SCAN", "starting_structure": "a measured one from the Crystallography Open Database"}, "values": {"optical_gap_by_G₀W₀_and_the_Wannier–Mott_model_in_eV": "0.75 (estimated for the indirect exciton, with the direct one at 1.91 eV, and with the binding by the Wannier–Mott model)", "energy_of_the_lowest_direct_exciton_by_G₀W₀_and_the_Wannier–Mott_model_in_eV": 1.91, "excess_of_the_least_direct_gap_over_the_band_gap_by_G₀W₀_before_the_exciton_in_eV": 1.17, "binding_energy_of_the_exciton_that_the_optical_gap_counts_in_eV": "0.01 (by the Wannier–Mott model)", "band_gap_by_G₀W₀_before_the_exciton_in_eV": 0.76, "is_found_to_have_a_dark_or_weak_lowest_exciton_with_no_bright_line_within_0.4_eV_(counted_as_no_if_its_brightness_isn't_calculated)": false}, "notes_on_the_results": {"notes": ["Band gap by G₀W₀: 0.76 eV, indirect, from Γ to X. The least direct gap is 1.92 eV, at Γ.", "The bands' curvature at r²SCAN's least direct gap suggests an exciton with a radius of 100 Å, too wide for the equation's k-meshes, so the equation wasn't tried. The Wannier–Mott model stands in, with r²SCAN's masses and an electronic permittivity of 13.03 by perturbation theory. It gives a binding energy of 0.01 eV. The exciton's brightness isn't calculated.", "Optical gap: 0.75 eV, with a numerical error of about 0.06 eV. That is an estimate of the indirect exciton's energy. Only the direct exciton is calculated, which lies at 1.91 eV, and the indirect one is taken to be bound as strongly. Light makes an indirect exciton only with a phonon, so absorption begins weakly."], "on_the_method": {"caveats": ["The bands' curvature at r²SCAN's least direct gap suggests an exciton with a radius of 100 Å, too wide for the equation's k-meshes, so the equation wasn't tried. The Wannier–Mott model stands in, with r²SCAN's masses and an electronic permittivity of 13.03 by perturbation theory. It gives a binding energy of 0.01 eV.", "Optical gap: 0.75 eV, with a numerical error of about 0.06 eV. That is an estimate of the indirect exciton's energy."], "uncertainty_of_the_calculation": {"optical gap": "0.06 eV"}}}, "run_times": {"this_calculation": ["G₀W₀@r²SCAN quasiparticle energies with their ground state, 6 runs (3 atoms): from 2 s (2×2×2 k-mesh, 164 bands, 100 eV screening cutoff) to 9.2 min (2×2×2 k-mesh, 2,171 bands, 600 eV screening cutoff) on 4 vCPUs (Intel Xeon), summing to 14 min.", "r²SCAN single point with band energies, 2 runs (3 atoms): 2 s (8×8×8 k-mesh, bands at 53 k-points) and 4 s (7×7×7 k-mesh, bands at 13 k-points) on 4 vCPUs (Intel Xeon).", "r²SCAN DFPT permittivity and Born charges with their ground state (3 atoms, 7×7×7 k-mesh, 10×10×10 non-uniform k-mesh for the field's response in a reduced basis): 56 s on 4 vCPUs (Intel Xeon).", "Together these used 59 vCPU-minutes."]}}